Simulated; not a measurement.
{"material": "amorphous In₆₂Ga₂₂Zn₁₆ oxide", "family": "amorphous oxide semiconductors", "design": {"base": "In", "second": "Ga", "second_percent": 22, "third": "Zn", "third_percent": 16, "fourth": null, "fourth_percent": 0}, "nominal_atomic_percent": {"Ga": 9.09, "In": 25.62, "O": 58.68, "Zn": 6.61}, "method": "One cell of this glass, which learned potentials quenched from the melt and DFT then relaxed. One cell's values scatter about the glass's. Springs kept the hot anions from pairing. So fast a quench leaves more disorder than a real glass has, and the composition may really crystallise or unmix. VASP then calculated the cells in r²SCAN+rVV10 at one k-point, without spin. A cell counts as relaxed if no force is over 0.15 eV/Å. A learned potential proposes how the ions follow a strain or a field, and directions in which it slides are pinned. That can leave one cell's modulus a fifth too high. The moduli are Voigt's averages, an upper bound. Neighbours are counted within 1.32 times the cation's usual distance to its three nearest anions, and their means are over the cations. The mean bond length averages each kind of bond's median. The formation energy is from the elements' crystals and molecules, whose runs had their own cutoff and k-meshes, with no correction. The electrons' responses are plain r²SCAN's. ε∞ is from our DFT code, by perturbation theory on a 3×3×3 mesh, with the cells as VASP had relaxed them. The ions' part of κ is VASP's, with Born charges from a finite field at one k-point. The spectrum is VASP's, of independent electrons on a 3×3×3 mesh, with the empty bands raised by HSE06's shift. Tauc's line is fitted where α is 30,000 to 200,000 per cm, and no gap is given where it ends well below the cells' lowest transitions. The index is at 633 nm, from our DFT code's ε∞, with that spectrum's dispersion.", "check_against_measurements": {"summary": "Against measurements on dense films and bulk glasses of oxides and oxynitrides, this method's mean error, and its root-mean-square error in a change, were: density 1% low and 5% (45 cases); Young's modulus 18% low and 21% (29 cases); index 1% high and 3% (34 cases); dielectric constant κ 3% low and 37% (76 cases); Tauc gap 13% low and 23% (31 cases, and 1 with no value). Over amorphous materials of all sorts, they were 1% high and 2% for 50 bond lengths, and 1% high and 13% for 53 coordination numbers. No formation energy or thermal conductivity was compared. Those cases had ε∞ from VASP's finite field at one k-point, so the index and κ with our DFT code's ε∞ haven't been compared with measurements.", "properties": {"density": {"bar": "met", "least_change_taken_as_resolved": "12%"}, "Young's modulus": {"bar": "missed, with an error in a change of 21% (23% among films), against a bar of 11% and 64% for predicting no change", "least_change_taken_as_resolved": "26%"}, "refractive index": {"bar": "missed, with an error in a change of 4.1% among films, against a bar of 3.5% and 19% for predicting no change", "least_change_taken_as_resolved": "7%"}, "dielectric constant κ": {"bar": "missed, with an error in a change of 37% (45% among films), against a bar of 15% and 90% for predicting no change", "least_change_taken_as_resolved": "57%"}, "mean bond length": {"bar": "missed, with an error in a change of 2.7% among films, against a bar of 2% and 22% for predicting no change", "least_change_taken_as_resolved": "4%"}, "mean coordination number": {"bar": "missed, with an error in a change of 13% (15% among films), against a bar of 10% and 69% for predicting no change", "least_change_taken_as_resolved": "17%"}}}, "atoms_in_the_cell": {"Ga": 9, "In": 25, "O": 57, "Zn": 6}, "density_g_per_cm3": 6.444, "youngs_modulus_gpa": 124.367, "mean_coordination": 5.25, "mean_bond_length_angstrom": 2.097, "formation_energy_ev_per_atom": -1.827, "static_dielectric_constant": 13.869, "refractive_index": 2.126, "bulk_modulus_gpa": 126.195, "shear_modulus_gpa": 46.553, "electronic_dielectric_constant": 4.273, "hse06_gap_between_levels_at_gamma_ev": 2.359, "failures": [], "structure_from_the_learned_potential": {"cubic_cell_side_angstrom": 10.758, "positions_angstrom": {"Ga": [[1.353, 7.658, 1.288], [9.574, 9.295, 1.193], [1.383, 5.955, 7.679], [2.915, 6.231, 3.621], [3.684, 3.267, 5.911], [4.348, 0.556, 8.13], [0.427, 1.443, 0.939], [10.609, 6.727, 4.625], [7.718, 1.717, 1.645]], "In": [[6.905, 8.948, 6.564], [1.647, 0.843, 6.131], [5.186, 3.938, 3.112], [9.961, 9.623, 6.316], [7.461, 4.62, 0.1], [6.296, 0.915, 5.187], [7.036, 3.12, 7.563], [0.736, 3.802, 5.545], [10.36, 5.917, 10.213], [9.107, 1.329, 4.235], [8.206, 4.477, 4.786], [1.226, 9.634, 3.51], [4.608, 7.957, 8.797], [7.559, 7.823, 10.322], [5.05, 2.33, 0.047], [2.617, 8.61, 6.354], [10.64, 4.456, 2.361], [9.042, 6.391, 7.475], [0.285, 9.265, 9.315], [3.245, 1.362, 3.243], [5.134, 5.946, 5.792], [1.905, 3.026, 8.669], [4.906, 7.039, 1.184], [3.32, 10.123, 0.616], [7.56, 0.323, 9.141]], "O": [[0.385, 2.268, 7.032], [1.137, 9.88, 7.316], [9.746, 7.961, 10.631], [4.022, 2.729, 1.827], [2.312, 4.323, 6.886], [5.515, 9.805, 5.322], [5.083, 4.111, 7.003], [2.637, 7.94, 2.59], [0.72, 4.761, 8.926], [10.712, 5.68, 6.226], [9.13, 6.129, 3.666], [7.878, 4.877, 6.76], [6.07, 1.072, 7.631], [5.057, 6.284, 9.904], [10.366, 10.6, 0.246], [8.291, 6.034, 9.384], [2.889, 7.003, 7.686], [2.191, 2.439, 4.781], [0.678, 8.264, 5.138], [3.249, 1.786, 7.266], [6.894, 9.112, 8.783], [7.243, 0.734, 3.181], [3.851, 5.483, 2.091], [3.979, 0.765, 9.937], [4.824, 8.775, 0.057], [5.839, 8.061, 2.881], [9.516, 1.651, 2.044], [2.764, 10.272, 4.796], [6.744, 0.975, 0.261], [9.942, 3.423, 4.163], [7.646, 2.527, 5.409], [9.405, 4.545, 0.732], [3.945, 9.594, 7.727], [6.991, 6.409, 1.099], [3.429, 3.697, 9.973], [0.839, 1.715, 9.851], [0.079, 7.272, 8.351], [3.811, 4.755, 4.61], [1.202, 3.049, 1.638], [9.484, 10.347, 8.338], [1.875, 8.737, 10.624], [6.439, 5.371, 4.102], [4.435, 10.504, 2.42], [8.167, 10.613, 5.76], [3.699, 7.387, 4.924], [7.778, 9.232, 1.17], [1.109, 5.886, 0.972], [0.014, 0.199, 4.741], [4.798, 2.272, 4.588], [6.194, 3.614, 9.563], [1.788, 0.34, 1.962], [1.15, 5.563, 3.825], [6.794, 3.36, 1.742], [10.714, 8.452, 2.367], [5.858, 7.241, 7.149], [8.713, 7.923, 6.156], [8.417, 2.204, 8.828]], "Zn": [[4.672, 4.748, 8.862], [10.156, 1.53, 8.562], [2.64, 4.187, 0.957], [4.432, 9.011, 3.919], [6.308, 9.953, 2.146], [7.382, 6.869, 2.998]]}}, "structure_relaxed_by_dft": {"cubic_cell_side_angstrom": 10.736, "positions_angstrom": {"Ga": [[1.338, 7.638, 1.285], [9.55, 9.273, 1.207], [1.384, 5.949, 7.662], [2.901, 6.215, 3.619], [3.686, 3.255, 5.897], [4.342, 0.552, 8.112], [0.43, 1.442, 0.936], [10.566, 6.729, 4.618], [7.701, 1.713, 1.637]], "In": [[6.907, 8.918, 6.538], [1.645, 0.845, 6.12], [5.175, 3.939, 3.099], [9.949, 9.594, 6.308], [7.442, 4.606, 0.094], [6.286, 0.906, 5.177], [7.02, 3.118, 7.551], [0.737, 3.806, 5.525], [10.337, 5.895, 10.196], [9.1, 1.327, 4.227], [8.179, 4.46, 4.769], [1.234, 9.613, 3.508], [4.624, 7.942, 8.781], [7.547, 7.801, 10.302], [5.025, 2.328, 0.035], [2.613, 8.592, 6.353], [10.607, 4.436, 2.358], [9.021, 6.375, 7.459], [0.284, 9.259, 9.294], [3.235, 1.371, 3.23], [5.122, 5.935, 5.784], [1.9, 3.024, 8.646], [4.896, 7.035, 1.189], [3.309, 10.1, 0.618], [7.549, 0.316, 9.128]], "O": [[0.376, 2.273, 7.007], [1.145, 9.874, 7.318], [9.738, 7.934, 10.62], [4.016, 2.728, 1.817], [2.313, 4.324, 6.873], [5.493, 9.782, 5.334], [5.083, 4.102, 6.986], [2.638, 7.943, 2.581], [0.702, 4.748, 8.902], [10.686, 5.669, 6.216], [9.105, 6.109, 3.637], [7.869, 4.862, 6.745], [6.067, 1.071, 7.618], [5.04, 6.27, 9.898], [10.339, 10.574, 0.238], [8.273, 6.015, 9.365], [2.907, 6.984, 7.685], [2.179, 2.436, 4.765], [0.694, 8.251, 5.141], [3.246, 1.789, 7.248], [6.882, 9.079, 8.754], [7.236, 0.724, 3.174], [3.84, 5.48, 2.085], [3.942, 0.767, 9.916], [4.827, 8.772, 0.058], [5.828, 8.053, 2.879], [9.508, 1.657, 2.036], [2.769, 10.263, 4.794], [6.717, 0.971, 0.252], [9.917, 3.407, 4.158], [7.634, 2.517, 5.412], [9.386, 4.507, 0.722], [3.934, 9.567, 7.719], [6.977, 6.395, 1.098], [3.417, 3.694, 9.946], [0.846, 1.704, 9.826], [0.08, 7.28, 8.32], [3.8, 4.74, 4.597], [1.212, 3.039, 1.655], [9.452, 10.325, 8.315], [1.873, 8.715, 10.6], [6.42, 5.367, 4.101], [4.421, 10.498, 2.416], [8.158, 10.573, 5.733], [3.686, 7.373, 4.926], [7.751, 9.227, 1.139], [1.108, 5.856, 0.977], [0.02, 0.192, 4.733], [4.797, 2.264, 4.572], [6.175, 3.607, 9.542], [1.777, 0.331, 1.958], [1.135, 5.549, 3.824], [6.785, 3.363, 1.751], [10.68, 8.418, 2.394], [5.872, 7.211, 7.144], [8.713, 7.884, 6.098], [8.395, 2.211, 8.825]], "Zn": [[4.658, 4.748, 8.835], [10.13, 1.54, 8.537], [2.629, 4.192, 0.95], [4.421, 9.006, 3.917], [6.284, 9.942, 2.124], [7.365, 6.863, 2.997]]}}, "run_times": ["r²SCAN response to a field in our DFT code, 4 runs (97 to 99 atoms): 26 to 32 s each on one H100."]}